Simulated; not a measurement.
{"formula": "V2.25Fe0.75Se4", "space_group": "C2/m", "property": "random alloy", "of": {"alloy": "(V1-xFex)3Se4", "x": 0.25}, "method": {"name": "r²SCAN on a special quasirandom cell of 56 atoms, at 0 K and without the entropy of mixing", "program": "The DFT code, and icet 4.0 for the arrangement", "known_error": "We have no test on such alloys, and in our tests on eight alloys of two metals, the mixing energy missed the measured or fitted one by 17 meV per atom on average, and by 48 in Cu–Au."}, "notes": ["In our tests on metals, r²SCAN made strong magnets' moments 14% too large on average, and gave moments to many that have no magnetic order, which can also shift a mixing energy.", "Without a U, r²SCAN's gap in a compound with moments on an open d shell can be several times too narrow, or missing.", "Fe is spread evenly over 2 kinds of site, though real atoms may prefer one.", "The formation energy is relative to ferromagnetic bcc Fe, bcc V and trigonal Se."], "structure": {"cell": {"a": 13.25, "b": 3.614, "c": 6.376, "beta": 117.32}, "sites": [[{"V": 0.75, "Fe": 0.25}, "2a", 0, 0, 0], [{"V": 0.75, "Fe": 0.25}, "4i", 0.2564, 0, 0.2912], ["Se", "4i", 0.1155, 0, 0.4495], ["Se", "4i", 0.3655, 0, 0.0279]], "relaxed_in": "r²SCAN", "starting_structure": "one between the relaxed V3Se4 and Fe3Se4, both begun in the structure of V3Se4, which is a measured one from the Crystallography Open Database"}, "values": {"mixing_energy_meV_per_atom": 14.1, "interaction_parameter_eV_per_shared_site": 0.176, "formation_energy_eV_per_atom": -0.854, "net_spin_moment_μB_per_atom": null, "mean_sizes_of_spin_moments_in_atomic_spheres_μB": {"Fe": 3.43, "V": 1.88, "Se": 0.05}, "density_g_per_cm3": 5.78, "volume_Å3_per_atom": 19.37, "volume_above_vegards_law_percent": -1.9}, "ground_state": {"method": "r²SCAN", "program": "dft", "energy_above_hull_meV_per_atom": 38}, "notes_on_the_results": {"notes": ["Fe3Se4 keeps this space group, but differs much from V3Se4 in its atoms' places or its cell's shape, and the mixing energy and Vegard's law are taken from that form.", "Among measured and predicted phases the hull is of V3Se4 (C2/m), Fe4Se5 (P4/n) and V5Se8 (C2/m), and lies 24 meV per atom below those end members.", "The mixing energy takes the end members on the cell's own k-points, and would be 14.2 meV per atom with them on their usual meshes. In our tests on small cells of metals, the k-points left errors of up to 4 meV per atom in the mixing energy.", "The cell's spins were started in the antiferromagnetic order that was found for V3Se4. No other start was tried, so a lower state may exist, and a real alloy's spins may be disordered. The mixing energy is taken from each end member's own lowest state, which for Fe3Se4 is antiferromagnetic.", "The cell's net moment of 0.06 μB per atom doesn't count as a value, since it depends on how this one arrangement shares the atoms between the two directions of spin.", "The structure is the supercell's average, in V3Se4's symmetry, and the atoms lie up to 0.33 Å from its sites. A learned potential took the relaxation's first steps, and DFT finished it."]}, "run_times": {"this_property": ["r²SCAN single point, 2 runs (7 atoms): 8 s (80 k-points, spin-polarised) and 12 s (384 k-points, light settings) on 4 vCPUs (AMD EPYC).", "r²SCAN single point, 33 runs (spin-polarised): from 5 s (7 atoms, 384 k-points, light settings) to 42 s (14 atoms, 480 k-points) on 16 vCPUs (AMD EPYC), summing to 7.0 min.", "r²SCAN relaxation, 8 runs (spin-polarised): from 10 s (7 atoms, 288 k-points, 2 steps) to 40 s (14 atoms, 180 k-points, 7 steps) on 16 vCPUs (AMD EPYC), summing to 3.1 min.", "r²SCAN single point with band energies, 3 runs (14 atoms, 480 k-points, spin-polarised): from 37 s (bands at 30 k-points) to 86 s (bands at 484 k-points) on 16 vCPUs (AMD EPYC), summing to 2.7 min.", "The learned potential PET-OMat, first guess at the structure, which DFT may not use (7 atoms): 7 s on 4 vCPUs (Intel Xeon).", "r²SCAN single point, 2 runs (7 atoms): 12 s (384 k-points, light settings) and 19 s (96 k-points, spin-polarised) on 4 vCPUs (Intel Xeon).", "r²SCAN single point, 43 runs (spin-polarised): from 5 s (7 atoms, 480 k-points, light settings) to 10 min (56 atoms, 100 k-points) on 16 vCPUs, summing to 26 min.", "r²SCAN relaxation, 13 runs (spin-polarised): from 10 s (14 atoms, 150 k-points, 3 steps) to 9.4 min (56 atoms, 48 k-points, 7 steps) on 16 vCPUs, summing to 21 min.", "r²SCAN single point with band energies (14 atoms, 384 k-points, bands at 434 k-points, spin-polarised): 2.8 min on 16 vCPUs (Intel Xeon).", "The learned potential PET-OMat, relaxations of the shaken end members, with the choice of their supercell (56 atoms): 82 s on 4 vCPUs (AMD EPYC).", "icet and the learned potential PET-OMat, search for a special quasirandom structure, and its relaxation to start DFT from (56 atoms): 1.9 min on 4 vCPUs (AMD EPYC).", "r²SCAN relaxation, unconverged, 2 runs (56 atoms, 48 k-points, spin-polarised): 13 min (6 steps) and 21 min (7 steps) on 16 vCPUs (Intel Xeon).", "Together these used 26 vCPU-hours.", "Its runs, timed or not, include those on its pure end members."]}}